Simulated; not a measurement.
{"formula": "InTaO4", "space_group": "Pnc2", "property": "infrared spectrum", "method": {"name": "r²SCAN, from the harmonic vibrations at Γ and the Born charges", "program": "dft", "known_error": "In our tests of r²SCAN on 200 measured infrared and Raman lines of 41 crystals, half of the frequencies were within 1.6% and nine in ten within 7%, soft ones worst, but no intensity was compared with a measurement."}, "notes": ["By symmetry, the optical modes are 8A2, seen in Raman spectra alone; and 7A1 + 9B1 + 9B2, seen in both Raman and infrared spectra.", "Only a few kinds of bond are examined in naming a mode's motion, so it may also stretch others.", "The lines are at their harmonic, transverse frequencies. Stability away from Γ wasn't calculated. Intensities are areas, averaged over directions and for a mole of the formula as it's written. A relative one has the largest as 100, and is null where symmetry forbids the line. Brackets give the direction of the field that is absorbed. Only the main shares of the kinetic energy are given.", "The values leave out spin–orbit coupling.", "The remaining notes are on the crystal's structure and ground state.", "In a wide-gap oxide of Ti, V, Nb, Ta, Mo or W, the gap in r²SCAN is typically 0 to 15% below the measured edge of absorption, by our tests."], "caution": "Some of these results are doubtful; see the notes after them.", "structure": {"cell": {"a": 5.237, "b": 4.804, "c": 5.774}, "sites": [["In", "2a", 0, 0, 0], ["Ta", "2b", 0.5, 0, 0.3624], ["O", "4c", 0.1922, 0.2095, 0.2879], ["O", "4c", 0.3483, 0.7409, 0.5689]], "relaxed_in": "r²SCAN", "starting_structure": "a calculated one from the Alexandria database"}, "values": {"infrared_active_lines": 25, "strongest_line_cm-1": 520, "its_intensity_km_per_mol": 1305, "total_intensity_km_per_mol": 6802, "highest_polar_longitudinal_frequency_cm-1": 786, "lines": [{"frequency_cm-1": 118, "symmetry": "A1 (∥ c)", "relative_intensity": 0, "raman_active": true, "kinetic_energy": "In 54%, Ta 38%"}, {"frequency_cm-1": 119, "symmetry": "B1 (∥ a)", "relative_intensity": 0, "raman_active": true, "kinetic_energy": "In 50%, Ta 44%"}, {"frequency_cm-1": 139, "symmetry": "B2 (∥ b)", "relative_intensity": 10, "raman_active": true, "kinetic_energy": "Ta 52%, In 35%"}, {"frequency_cm-1": 155, "symmetry": "B2 (∥ b)", "relative_intensity": 8, "raman_active": true, "kinetic_energy": "In 66%, Ta 20%"}, {"frequency_cm-1": 174, "symmetry": "B2 (∥ b)", "relative_intensity": 0, "raman_active": true, "kinetic_energy": "In 47%, Ta 45%"}, {"frequency_cm-1": 177, "symmetry": "B1 (∥ a)", "relative_intensity": 6, "raman_active": true, "kinetic_energy": "O 55%, Ta 24%, In 21%"}, {"frequency_cm-1": 181, "symmetry": "A2", "relative_intensity": null, "raman_active": true, "kinetic_energy": "Ta 63%, In 31%"}, {"frequency_cm-1": 191, "symmetry": "B1 (∥ a)", "relative_intensity": 0, "raman_active": true, "kinetic_energy": "O 72%, In 22%"}, {"frequency_cm-1": 207, "symmetry": "B2 (∥ b)", "relative_intensity": 32, "raman_active": true, "kinetic_energy": "O 67%, Ta 21%"}, {"frequency_cm-1": 214, "symmetry": "A2", "relative_intensity": null, "raman_active": true, "kinetic_energy": "In 67%, Ta 27%"}, {"frequency_cm-1": 251, "symmetry": "A1 (∥ c)", "relative_intensity": 35, "raman_active": true, "kinetic_energy": "O 91%"}, {"frequency_cm-1": 259, "symmetry": "B1 (∥ a)", "relative_intensity": 22, "raman_active": true, "kinetic_energy": "O 53%, Ta 29%, In 18%"}, {"frequency_cm-1": 279, "symmetry": "B1 (∥ a)", "relative_intensity": 12, "raman_active": true, "kinetic_energy": "In 49%, O 32%, Ta 19%"}, {"frequency_cm-1": 296, "symmetry": "A1 (∥ c)", "relative_intensity": 22, "raman_active": true, "kinetic_energy": "O 93%"}, {"frequency_cm-1": 303, "symmetry": "B2 (∥ b)", "relative_intensity": 2, "raman_active": true, "kinetic_energy": "O 96%"}, {"frequency_cm-1": 318, "symmetry": "A2", "relative_intensity": null, "raman_active": true, "kinetic_energy": "O 98%"}, {"frequency_cm-1": 372, "symmetry": "B1 (∥ a)", "relative_intensity": 32, "raman_active": true, "kinetic_energy": "O 79%"}, {"frequency_cm-1": 376, "symmetry": "A2", "relative_intensity": null, "raman_active": true, "kinetic_energy": "O 97%"}, {"frequency_cm-1": 402, "symmetry": "B1 (∥ a)", "relative_intensity": 2, "raman_active": true, "kinetic_energy": "O 98%"}, {"frequency_cm-1": 423, "symmetry": "A1 (∥ c)", "relative_intensity": 0, "raman_active": true, "kinetic_energy": "O 100%"}, {"frequency_cm-1": 427, "symmetry": "B2 (∥ b)", "relative_intensity": 4, "raman_active": true, "kinetic_energy": "O 97%"}, {"frequency_cm-1": 438, "symmetry": "A2", "relative_intensity": null, "raman_active": true, "kinetic_energy": "O 98%"}, {"frequency_cm-1": 460, "symmetry": "A1 (∥ c)", "relative_intensity": 63, "raman_active": true, "kinetic_energy": "O 94%"}, {"frequency_cm-1": 470, "symmetry": "B2 (∥ b)", "relative_intensity": 36, "raman_active": true, "kinetic_energy": "O 95%", "motion": "stretches Ta–O"}, {"frequency_cm-1": 520, "symmetry": "B2 (∥ b)", "relative_intensity": 100, "raman_active": true, "kinetic_energy": "O 95%", "motion": "stretches Ta–O"}, {"frequency_cm-1": 557, "symmetry": "B1 (∥ a)", "relative_intensity": 88, "raman_active": true, "kinetic_energy": "O 93%", "motion": "stretches Ta–O"}, {"frequency_cm-1": 574, "symmetry": "A2", "relative_intensity": null, "raman_active": true, "kinetic_energy": "O 100%"}, {"frequency_cm-1": 608, "symmetry": "A1 (∥ c)", "relative_intensity": 30, "raman_active": true, "kinetic_energy": "O 97%", "motion": "stretches Ta–O"}, {"frequency_cm-1": 636, "symmetry": "A2", "relative_intensity": null, "raman_active": true, "kinetic_energy": "O 96%", "motion": "stretches Ta–O"}, {"frequency_cm-1": 639, "symmetry": "B2 (∥ b)", "relative_intensity": 8, "raman_active": true, "kinetic_energy": "O 97%", "motion": "stretches Ta–O"}, {"frequency_cm-1": 683, "symmetry": "B1 (∥ a)", "relative_intensity": 3, "raman_active": true, "kinetic_energy": "O 94%", "motion": "stretches Ta–O"}, {"frequency_cm-1": 737, "symmetry": "A1 (∥ c)", "relative_intensity": 5, "raman_active": true, "kinetic_energy": "O 100%", "motion": "stretches Ta–O"}, {"frequency_cm-1": 849, "symmetry": "A2", "relative_intensity": null, "raman_active": true, "kinetic_energy": "O 99%", "motion": "stretches Ta–O"}]}, "ground_state": {"method": "r²SCAN", "program": "dft", "energy_above_hull_meV_per_atom": 30, "magnetic_order": "none"}, "notes_on_the_results": {"notes": ["The second strongest line, at 557 cm⁻¹, is 88% as strong as the strongest, so a small error could make them change places.", "The Born charges, as means over directions and each element's atoms, are 3.73 for In, 6.31 for Ta and −2.51 for O. A line's dipole needn't follow from the mean Born charges, since their principal values run from −4.65 to −1.23 for O.", "The remaining notes are on the crystal's structure and ground state.", "The crystal lies 30 meV per atom above another structure of this formula, a measured one (COD 4329321) in space group P2/c."]}, "run_times": {"this_property": ["r²SCAN DFPT Γ-point phonons, permittivity and Born charges with their ground state (12 atoms, 72 k-points, further k-points of its own for the field's response): 28 s on 16 vCPUs (AMD EPYC)."]}}